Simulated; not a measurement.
{"formula": "Ba2NCl", "space_group": "R-3m", "property": "surface energy and band edges", "of": {"face": "(1 0 -1 4)", "termination": "Ba, with NCl at 0.22 Å beneath it as cut"}, "method": {"name": "r²SCAN+rVV10 on a slab, with HSE06 for the band edges that are marked so", "program": "dft", "known_error": "In our tests on ten faces, ionisation energies were on average 0.4 eV off in HSE06 and 0.8 in r²SCAN, and up to 1.1 and 1.7 too low (MgO), and seven faces' affinities 0.3 and 0.4 eV off on average, and up to 0.9 and 1.2; the surface energy is untested."}, "notes": ["The cut breaks 5.5 Ba–Cl (3.30 Å) and 5.5 Ba–N (2.78 Å) bonds per nm², for the two new faces together.", "The slab is bare and stoichiometric. A learned potential (PET-OMat) chose its cut and starting positions, from which r²SCAN+rVV10 relaxed it, with its middle held. A reconstruction may have been missed.", "The remaining notes are on the crystal's structure and ground state.", "The gap in r²SCAN+rVV10 is typically 20 to 30% too narrow, by our tests."], "values": {"surface_energy_J_per_m2": 0.4, "ionisation_energy_eV": 2.42, "electron_affinity_eV": 1.25, "ionisation_energy_hse06_eV": 2.77, "electron_affinity_hse06_eV": 0.88, "gap_at_face_eV": 1.17, "tensile_surface_stress_averaged_over_directions_N_per_m": 0.9, "outer_atoms_move_out_from_slab_middle_A": {"Ba": -0.07}}, "structure": {"cell": {"a": 4.075, "c": 22.747}, "sites": [["Ba", "6c", 0, 0, 0.2686], ["N", "3a", 0, 0, 0], ["Cl", "3b", 0, 0, 0.5]], "relaxed_in": "r²SCAN+rVV10", "starting_structure": "a calculated one from the Materials Project", "slab": {"atoms": 28, "thickness_A": 21.0, "surface_cell": {"a": 4.08, "b": 8.92, "gamma": 90.0}}}, "ground_state": {"method": "r²SCAN+rVV10", "program": "dft", "energy_above_hull_meV_per_atom": 0, "magnetic_order": "none"}, "run_times": {"this_property": ["The learned potential PET-OMat, first guess at the structure, which DFT may not use (4 atoms): 11 s on 4 vCPUs (AMD EPYC).", "The learned potential PET-OMat, screening and relaxations of candidate slabs, 3 runs (at most 128 atoms): from 38 s (1 face) to 2.5 min (13 faces) on 16 vCPUs, summing to 4.0 min.", "r²SCAN+rVV10 relaxation in a fixed cell, 6 runs (cell with vacuum, 5 steps): from 13 s (16 atoms, 12 k-points) to 37 s (48 atoms, 6 k-points) on 16 vCPUs (AMD EPYC), summing to 2.2 min.", "r²SCAN+rVV10 single point, 7 runs: from 10 s (4 atoms, 135 k-points) to 27 s (20 atoms, 15 k-points, cell with vacuum) on 4 vCPUs (AMD EPYC), summing to 1.8 min.", "r²SCAN+rVV10 single point, 5 runs (cell with vacuum): from 11 s (24 atoms, 15 k-points) to 26 s (48 atoms, 9 k-points) on 16 vCPUs (AMD EPYC), summing to 84 s.", "r²SCAN+rVV10 single point with band energies, 3 runs (cell with vacuum): from 23 s (24 atoms, 15 k-points, bands at 26 k-points) to 58 s (48 atoms, 9 k-points, bands at 20 k-points) on 16 vCPUs (AMD EPYC), summing to 1.8 min.", "r²SCAN+rVV10 single point with band energies, 2 runs (4 atoms, bands at 1 k-point): 5 s (64 k-points) and 6 s (196 k-points) on 4 vCPUs (AMD EPYC).", "HSE06 single point with band energies (4 atoms, 196 k-points, bands at 1 k-point): 11 s on 16 vCPUs (AMD EPYC).", "HSE06 single point, 3 runs (cell with vacuum): from 20 s (16 atoms, 6 k-points) to 51 s (32 atoms, 4 k-points) on 16 vCPUs (AMD EPYC), summing to 93 s.", "Together these used 3.1 vCPU-hours.", "These runs were for 3 cuts of its faces together."]}}